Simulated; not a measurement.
{"formula": "BaGe(AsO4)2", "space_group": "C2/m", "property": "elastic stiffness", "method": {"name": "r²SCAN, from the stresses under strains of about 1% with the atoms relaxed, at 0 K", "program": "dft", "known_error": "In our tests of r²SCAN on semiconductors and insulators without moments, the bulk modulus was typically 6% from the measured one (167 crystals), and the shear modulus 4%, mostly too high (57)."}, "notes": ["The constants are the independent ones, in Voigt's notation, with x along a and y in the plane of a and b.", "The first three moduli are a polycrystal's, as Hill's means of Reuss's and Voigt's bounds, and they give the sound speeds and the Debye temperature. The hydrostatic bulk modulus is a single crystal's, in the limit of zero pressure. The minimum conductivity is Cahill's estimate of what vibrations alone would carry in the same solid fully disordered, at high temperature, and isn't the crystal's.", "An elastically stable crystal can still have unstable vibrations.", "The remaining notes are on the crystal's structure and ground state.", "The gap in r²SCAN is typically 20 to 30% too narrow, by our tests."], "values": {"bulk_modulus_GPa": 69.4, "shear_modulus_GPa": 46.1, "young_modulus_GPa": 113, "poisson_ratio": 0.23, "elastically_stable": true, "elastic_constants_GPa": {"C11": 106, "C12": 56.7, "C13": 27.3, "C22": 229, "C23": 44.6, "C33": 118, "C44": 42.8, "C55": 43.3, "C66": 48.7, "C15": -19.9, "C25": -13.2, "C35": -17.8, "C46": -8.7}, "density_g_per_cm3": 4.82, "hydrostatic_bulk_modulus_GPa": 59.9, "bulk_modulus_bounds_GPa": [59.9, 78.9], "shear_modulus_bounds_GPa": [43.7, 48.6], "universal_anisotropy_index": 0.87, "bulk_over_shear_modulus": 1.5, "young_moduli_along_x_y_z_GPa": [84.4, 190, 103], "linear_compressibilities_along_x_y_z_per_TPa": [8.21, 1.36, 7.14], "longitudinal_sound_speed_km_per_s": 5.21, "transverse_sound_speed_km_per_s": 3.09, "mean_sound_speed_km_per_s": 3.43, "debye_temperature_K": 423, "minimum_lattice_thermal_conductivity_W_per_m_K": 1.1}, "structure": {"cell": {"a": 8.107, "b": 5.324, "c": 7.814, "beta": 94.98}, "sites": [["Ba", "2a", 0, 0, 0], ["Ge", "2c", 0, 0, 0.5], ["As", "4i", 0.3712, 0, 0.6936], ["O", "4i", 0.2284, 0, 0.5246], ["O", "4i", 0.3149, 0, 0.8929], ["O", "8j", 0.0047, 0.2426, 0.3223]], "relaxed_in": "r²SCAN", "starting_structure": "a calculated one from the Materials Project"}, "ground_state": {"method": "r²SCAN", "program": "dft", "energy_above_hull_meV_per_atom": 0, "magnetic_order": "none"}, "run_times": {"this_property": ["r²SCAN relaxation in a fixed cell for the elastic constants, 3 runs (12 atoms, 108 k-points): from 11 s (2 steps) to 22 s (5 steps) on 4 vCPUs, summing to 48 s.", "r²SCAN relaxation in a fixed cell for the elastic constants, 6 runs (12 atoms, 108 k-points): from 7 s (5 steps) to 28 s (6 steps) on 16 vCPUs, summing to 91 s.", "Together these used 27 vCPU-minutes."]}}